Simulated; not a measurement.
{"formula": "KCo3Fe(PO4)3", "space_group": "Pnnm", "property": "refractive index and optical absorption", "method": {"name": "r²SCAN+U by independent particles, moved to HSE06's gap, without excitons, local fields, phonons or spin–orbit coupling", "program": "dft", "known_error": "We have no test on magnets, and in our tests on 54 other crystals with direct gaps over 1.2 eV, it missed the refractive index measured below the gap by 3% on average."}, "notes": ["In a magnet one shift for all transitions is crude, and those within an ion's own shell, which colour many such crystals, are missing.", "The onsets share the error of HSE06's gap. In our tests on 44 magnetic insulators of 3d metals, HSE06 missed the measured gap, mostly an edge of absorption, by 0.7 eV on average, and was usually too wide.", "Coordinates of k are in the reciprocal axes of the conventional cell.", "The remaining notes are on the crystal's structure and ground state.", "In our tests on oxides, the gap in r²SCAN with a U missed measured ones by 0.5 eV on average, and was about as often too wide as too narrow.", "r²SCAN+U can choose the wrong magnetic order, or give one to a crystal that really has none."], "caution": "The crystal's structure or ground state is in some doubt; see the notes after the results.", "structure": {"cell": {"a": 9.682, "b": 16.552, "c": 6.189}, "sites": [["K", "4g", 0.2012, 0.0346, 0], ["Co", "4g", 0.0417, 0.5904, 0], ["Co", "8h", 0.2445, 0.297, 0.2508], ["Fe", "4g", 0.4841, 0.6406, 0], ["P", "4g", 0.0378, 0.2182, 0], ["P", "4g", 0.2887, 0.4617, 0], ["P", "4g", 0.4526, 0.1664, 0], ["O", "4g", 0.102, 0.3057, 0], ["O", "4g", 0.1208, 0.7752, 0], ["O", "4g", 0.131, 0.4766, 0], ["O", "4g", 0.3568, 0.5435, 0], ["O", "4g", 0.388, 0.8214, 0], ["O", "4g", 0.3813, 0.2528, 0], ["O", "8h", 0.0932, 0.6215, 0.2983], ["O", "8h", 0.0943, 0.1785, 0.2049], ["O", "8h", 0.1681, 0.9102, 0.3009]], "relaxed_in": "r²SCAN+U (U = 2.3 eV on Co and 2.5 eV on Fe)", "starting_structure": "a calculated one from the Materials Project"}, "values": {"refractive_index_at_long_wavelengths": 1.69, "electronic_permittivity": 2.87, "refractive_index_at_589_nm": 1.71, "refractive_index_at_589_nm_by_polarisation": {"along a": 1.72, "along b": 1.7, "along c": 1.72}, "birefringence_at_long_wavelengths": 0.016, "birefringence_at_589_nm": 0.017, "abbe_number": 46, "onset_of_direct_absorption_at_1_per_μm_eV": 3.25, "onset_above_band_gap_eV": 0.07, "onset_of_direct_absorption_at_10_per_μm_eV": 6.36, "direct_absorption_at_589_nm_per_μm": 0, "efficiency_of_an_ideal_solar_cell_0.5_μm_thick_by_direct_absorption_percent": 0.7}, "ground_state": {"method": "r²SCAN+U", "program": "dft", "energy_above_hull_meV_per_atom": 1, "magnetic_order": "ferrimagnetic", "kind_of_order_is_decided_in_this_method": false}, "notes_on_the_results": {"notes": ["Every transition is moved up by 0.86 eV, which makes the least direct gap 3.19 eV, as in HSE06. That is also its band gap, to within 0.02 eV.", "The transition across r²SCAN+U's least direct gap, at the zone-boundary point k = (0, 0.5, 0.5), is forbidden or nearly so: its Kane energy 2|p|²/m is under 0.01 eV. No transition at that point up to 3.0 eV higher has a mean Kane energy of 1 eV.", "Some polarisation reaches 1 per μm at 3.20 eV, and each has done so by 3.32 eV. But they don't all reach it at once until 4.71 eV. By axis, it is first reached at 3.20 eV along a, 3.27 eV along b and 3.32 eV along c.", "Sunlight (AM1.5G) offers 1.1 mA/cm² above the band gap of 3.18 eV, of which a film 500 nm thick on a mirror, with no reflection at its front, absorbs 0.3. With only the radiative loss of a perfect absorber with that gap, a film's efficiency would be 0.7%.", "The remaining notes are on the crystal's structure and ground state.", "The magnetic order is undecided, since the lowest states are too close to rank with confidence."]}, "run_times": {"this_property": ["HSE06 single point with band energies (80 atoms, 6 k-points, bands at 2 k-points, spin-polarised): 3.9 min on 32 vCPUs (Intel Xeon).", "r²SCAN+U single point with independent-particle optics (80 atoms, 40 k-points, 20-point k-mesh for the optics, 640 bands, k·p interpolation between the k-points, spin-polarised): 10 min on 16 vCPUs (Intel Xeon).", "r²SCAN+U single point with independent-particle optics (80 atoms, 40 k-points, 1 k-point for the optics, 189 empty bands, spin-polarised): 9.6 min on 16 vCPUs (AMD EPYC).", "Together these used 7.3 vCPU-hours."]}}